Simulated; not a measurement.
{"formula": "Rb2SnTeS2", "space_group": "C2/m", "property": "effective masses", "method": {"name": "r²SCAN+rVV10 without spin–orbit coupling or phonons, as the bare bands' conductivity masses, averaged over each edge's carriers at 300 K", "program": "The DFT code and BoltzTraP2 26.3.1", "known_error": "In our tests against HSE06 with spin–orbit coupling, r²SCAN's mean masses were 8% off for the electrons of 12 semiconductors and 13% off for the holes of nine, which were mostly too light."}, "notes": ["A carrier's mass is the harmonic mean over directions.", "The distance to the next band is the least at one k-point, among the states within 0.1 eV of the edge.", "Spin–orbit coupling on its heavy atoms can change the masses markedly.", "Coordinates of k are in the reciprocal axes of the conventional cell.", "The remaining notes are on the crystal's structure and ground state.", "The gap in r²SCAN+rVV10 is typically 20 to 30% too narrow, by our tests."], "structure": {"cell": {"a": 14.165, "b": 7.183, "c": 10.35, "beta": 126.28}, "sites": [["Rb", "4i", 0.0734, 0, 0.3634], ["Rb", "4i", 0.2732, 0, 0.1436], ["Sn", "4i", 0.377, 0, 0.8097], ["Te", "4i", 0.3973, 0, 0.5682], ["S", "4g", 0, 0.2453, 0], ["S", "4i", 0.1963, 0, 0.7701]], "relaxed_in": "r²SCAN+rVV10", "starting_structure": "a calculated one from the Open Quantum Materials Database"}, "values": {"electron_mass_mₑ": 0.65, "electron_masses_by_direction_mₑ": {"at 9° from [10−1]": 0.49, "along b": 0.63, "at 12° from [101]": 1.0}, "electron_density_of_states_mass_mₑ": 0.6, "effective_density_of_conduction_states_at_300_K_per_cm3": 1.2e+19, "conduction_bottom_at": "Γ", "distance_to_the_next_conduction_band_eV": 0.27, "hole_mass_mₑ": 1.3, "hole_masses_by_direction_mₑ": {"along b": 0.8, "at 8° from [10−1]": 1.5, "at 14° from [101]": 3.2}, "hole_density_of_states_mass_mₑ": 1.4, "effective_density_of_valence_states_at_300_K_per_cm3": 4.4e+19, "valence_top_at": "zone-boundary point k = (1, 0, 0)", "distance_to_the_next_valence_band_eV": 0.3}, "ground_state": {"method": "r²SCAN+rVV10", "program": "dft", "energy_above_hull_meV_per_atom": 5, "magnetic_order": "none"}, "notes_on_the_results": {"notes": ["The remaining notes are on the crystal's structure and ground state.", "The crystal's relaxation began in space group P-1 with 12 atoms in the primitive cell, and ended within 0.03 Å of the higher symmetry of space group C2/m."]}, "run_times": {"this_property": ["r²SCAN+rVV10 single point with band energies, 5 runs (12 atoms, 36 k-points): from 15 s (bands at 71 k-points) to 35 s (bands at 320 k-points) on 16 vCPUs, summing to 1.9 min.", "BoltzTraP2, band interpolation and Boltzmann transport (12 atoms, 6 bands, 594 irreducible k-points): 6 s on 4 vCPUs (Intel Xeon).", "Together these used 32 vCPU-minutes."]}}